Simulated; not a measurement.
{"fragment": "chd", "formula": "C6H8", "covered_by": "F*, 12 in the cell, or 11.6 a nm²", "abbreviations": {"chd": "1,3-cyclohexadiene, C6H8"}, "face": "Ir(111)", "about": "Part of a network of reactions for the thermal atomic layer deposition of Ir on itself. The slab was cut from the crystal at rev-vdW-DF2's lattice (a = 3.859 Å), and is 11.1 Å thick, with its lowest 67% of atoms held. In rev-vdW-DF2's tests of this slab with Cl, CO and an adatom, a finer k-mesh than the energies' moved an energy of adsorption by up to 0.02 eV (1.0%), a wider cell (where the site was the same) by 0.05 eV (2.3%), and more held layers by 0.06 eV (2.9%), where the percentages are of those energies' mean size.", "method": "Plane-wave PAW DFT in our DFT code. rev-vdW-DF2 made the structures and vibrations, from starts that learned potentials proposed, and r²SCAN+rVV10, optB88-vdW and RPBE are single points on those structures. optB88-vdW is close kin to rev-vdW-DF2, so their agreement shows little. RPBE has no dispersion, so it binds large fragments too weakly, to the slab and to each other. A star marks what is adsorbed. Energies are electronic, with no zero-point energy unless they say so. PET-MAD ran with D3 dispersion. The slab is Ir96, with its lowest 64 atoms held, in a cell of 1.03 nm² by 30 Å, with a dipole correction. Its k-mesh is 2×2 shifted for structures and 3×3 shifted for energies, which are extrapolated from a Gaussian smearing of 0.2 eV. Each energy had a search for lower electronic states. rev-vdW-DF2's also tested for a magnet, and the other methods have spin only where it found one. In a bond or a structure the slab's atoms are marked (s) and the layer's (l), and z is from the slab's highest atom under the layer alone. Atoms count as bonded within 1.22 times the sum of their covalent radii plus 0.1 Å, and hollows of different stacking aren't told apart. Wavenumbers are with the slab held still, so by the reduced mass the stretch of a bond to one of its atoms is too low, by up to about half where that atom is much the lighter. The layer is held still too, so the stretch of a heavy atom's bond to one of its light atoms can be several times too low. The layer's copies are spectators, and whatever the equation names is added to them. Every structure has that same count, which stay whole on the slab but are arranged anew, and its energy is taken against the layer alone, as its own search arranged it, which needn't be the lowest way. What is added can squeeze the spectators into the rest of a small cell, which can cost more than on a wide face at this coverage. Only a metal atom that is added, bare or in a complex, may bond to spectators, and not if one of its ligands is their like. Any other bond to one counts as another species, and so as another step. Whether such a layer would form, or last at a process's temperature, isn't tested here.", "the_layer_alone_in_rev-vdW-DF2": {"copies_by_their_bonds": {"F to 1 Ir": 12}}, "known_errors": ["Against 9 binding energies of H, O and small molecules on Ru, Rh and Ir, derived from measurements, the mean absolute error was 0.33 eV (29% of the mean size) in rev-vdW-DF2, 0.49 (43%) in r²SCAN+rVV10, 0.33 (29%) in optB88-vdW and 0.29 (25%) in RPBE. In rev-vdW-DF2, all of them were too strong. RPBE's error is mostly that of NH₃ and two alkanes, which it binds too weakly or not at all. In rev-vdW-DF2, 7 differences between them of over 0.2 eV (0.61 on average) were 25% off, and 100% had the right sign. So rev-vdW-DF2 missed our pass mark (0.2 eV and 25%, with differences under 50% off and 85% right in sign). Trends between faces are barely tested. No measured case had a halogen, a precursor or a large ligand, or was on Mo or a compound.", "That check is of clean faces. Among spectators only two values were checked, water's binding among O on Ru and CO's barrier to burning among O on Rh (with 0.44 of a layer, against the measured 0.5), and the mean absolute error was 0.18 eV (20% of the mean size) in rev-vdW-DF2, 0.33 (37%) in r²SCAN+rVV10, 0.18 (21%) in optB88-vdW and 0.27 (30%) in RPBE. These are too few for a pass.", "A lower arrangement may exist. A fragment that is no step's reactant has seldom had such a start.", "Of 161 random states and tops on covered faces, a search twice as long from another seed found one lower by over 0.1 eV for 29 (18%), by 1.12 eV at most, and only a higher one for 25. It found one for 1 of the 2 that had none.", "In 14 random cases with no spin in the narrower cells, VASP's r²SCAN+rVV10 gave the saddles' heights over their two ends within 0.008 eV of this program's on average (1.0% of their mean size), and 0.04 eV at worst."], "search": "The learned potential PET-MAD relaxed 72 starts, and then 32 changes to the lowest. Some were set aside, as it bonded to a spectator (2 starts); it broke up (1 start); a spectator rose out of contact with the slab (1 start). Another learned potential relaxed the lowest again. DFT relaxed 5 of the proposed structures.", "reaction": "chd(g) → chd*", "its_energy_eV": {"covered": {"rev-vdW-DF2": -3.08, "r²SCAN+rVV10": -3.78, "optB88-vdW": -3.01, "RPBE": -0.59, "range": "3.19 eV, 122% of their mean size (0.77 eV without RPBE)", "signs": "agree"}, "clean": {"rev-vdW-DF2": -2.53, "r²SCAN+rVV10": -2.96, "optB88-vdW": -2.38, "RPBE": -0.81}}, "rise_from_the_clean_face_eV": {"rev-vdW-DF2": -0.55, "r²SCAN+rVV10": -0.82, "optB88-vdW": -0.62, "RPBE": 0.22, "range": "1.04 eV, 188% of their mean size (0.27 eV without RPBE)", "signs": "differ, but only by RPBE's"}, "in_rev-vdW-DF2": {"bonded": "C to 1 Ir (×4); H to 1 Ir", "bonded_on_the_clean_face": "C to 1 Ir (×4)", "bonds_to_the_slab_Å": {"C1–Ir(s)": [2.23], "C3–Ir(s)": [2.31], "C5–Ir(s)": [2.22], "H12–Ir(s)": [1.88], "C13–Ir(s)": [2.22]}, "own_bonds_Å": {"C1–C3": 1.45, "C3–C5": 1.43, "C5–C7": 1.51, "C7–C10": 1.51, "C10–H12": 1.18, "C1–C13": 1.41, "C10–C13": 1.5}, "bader_charge_e": 0.62, "bader_charges_e": {"C1": -0.11, "C3": -0.14, "C5": -0.07, "C7": 0.05, "C10": 0.03, "C13": -0.07}, "work_function_eV": {"the_layer_alone": 8.29, "with_it": 6.55}, "wavenumbers_cm-1": "118 174 213 236 286 305 388 452 528 540 557 680 843 859 880 890 920 946 955 997 1014 1044 1055 1109 1161 1165 1253 1295 1321 1363 1374 1375 1406 1446 2172 2873 2956 2981 3061 3068 3081 3111", "to_the_nearest_spectators_Å": ["H2–F(l) 1.77", "H6–F(l) 1.89", "H9–F(l) 1.97"], "structure_Å": "C1 0.00 0.00 2.20; H2 1.04 -0.18 2.46; C3 -0.46 1.38 2.09; H4 0.26 2.19 2.24; C5 -1.84 1.64 2.39; H6 -2.11 2.67 2.61; C7 -2.56 0.59 3.20; H8 -2.09 0.63 4.21; H9 -3.61 0.82 3.34; C10 -2.35 -0.81 2.67; H11 -2.73 -1.60 3.33; H12 -3.15 -0.99 1.83; C13 -0.92 -1.07 2.30; H14 -0.51 -2.03 2.59; Ir(s) -0.41 -0.81 0.16; Ir(s) -1.74 1.57 0.18; Ir(s) -3.10 -0.78 -0.04; F(l) 2.56 -0.87 1.88; F(l) -3.19 4.05 1.90; F(l) -4.65 1.65 1.88"}, "run_times": ["a search for a fragment's layers with the learned potential PET-MAD (118 atoms): 2,085 s on 16 vCPUs (AMD EPYC).", "anneals by molecular dynamics, and relaxations with a learned potential, and not DFT (108 atoms): 127 s on one shared H100.", "relaxations with a learned potential, and not DFT, 2 runs (108 to 122 atoms): 1 to 2 s each on one shared H100.", "rev-vdW-DF2 relaxation of a slab in our DFT code, 9 runs (108 to 122 atoms): 71 to 1,110 s each on 16 vCPUs (AMD EPYC, Intel Xeon).", "rev-vdW-DF2 single point on a slab in our DFT code, with a search for lower electronic states, 4 runs (108 to 122 atoms): 86 to 1,285 s each on 16 vCPUs (AMD EPYC, Intel Xeon).", "a search for a fragment's poses with the learned potential PET-MAD (110 atoms): 284 s on 16 vCPUs (AMD EPYC).", "a search for a fragment's poses among spectators with the learned potential PET-MAD (122 atoms): 554 s on 16 vCPUs (Intel Xeon).", "r²SCAN+rVV10 single point on a slab in our DFT code, with a search for lower electronic states, 2 runs (108 to 122 atoms): 523 to 534 s each on 16 vCPUs (Intel Xeon).", "optB88-vdW single point on a slab in our DFT code, with a search for lower electronic states, 2 runs (108 to 122 atoms): 103 to 138 s each on 16 vCPUs (AMD EPYC, Intel Xeon).", "RPBE single point on a slab in our DFT code, with a search for lower electronic states, 2 runs (108 to 122 atoms): 83 to 183 s each on 16 vCPUs (AMD EPYC, Intel Xeon).", "rev-vdW-DF2 force constants of an adsorbate by finite differences in our DFT code, 3 runs (122 atoms): 1,728 to 2,240 s each on 16 vCPUs (AMD EPYC, Intel Xeon)."]}